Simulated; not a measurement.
{"formula": "NaSb(PO4)2", "space_group": "C2/m", "property": "Mössbauer parameters", "of": {"nucleus": "121Sb"}, "method": {"name": "r²SCAN", "program": "dft", "known_error": "In our tests its isomer shifts missed 16 measured ones by 0.5 mm/s on average, and its quadrupole couplings missed 83 measured ones of various elements, three of them Sb's, by 10% in the median."}, "notes": ["The parameters are for atoms at rest. Velocities are for the γ ray of 37.13 keV. The coupling is eQVzz, for the ground level's tabulated quadrupole moment Q of −543 mb (Stone, IAEA, INDC(NDS)-0833, 2021).", "The isomer shift is against InSb, from the density at the nucleus by a straight line that is fitted to the measured shifts of 16 sites. In our tests that line put InSb itself at +0.47 mm/s, and not at zero. How well it ranks similar crystals hasn't been tested.", "Spin–orbit coupling is left out, which can move the gradients at and beside Sb. In our tests it moved some heavy elements' by next to nothing, and Bi's in Bi₂Se₃ by over half.", "The remaining notes are on the crystal's structure and ground state.", "The gap in r²SCAN is typically 20 to 30% too narrow, by our tests."], "values": {"sites": {"Sb": {"isomer_shift_mm_per_s": 9.27, "quadrupole_coupling_mm_per_s": -1.65, "Vzz_1e21_V_per_m2": 3.77, "asymmetry": 0.07, "Vzz_axis": "at 88° to its shortest bond (to O)"}}}, "structure": {"cell": {"a": 8.009, "b": 5.22, "c": 7.369, "beta": 89.99}, "sites": [["Na", "2a", 0, 0, 0], ["Sb", "2c", 0, 0, 0.5], ["P", "4i", 0.3543, 0, 0.2824], ["O", "4i", 0.2395, 0, 0.4534], ["O", "4i", 0.2733, 0, 0.1038], ["O", "8j", 0.0297, 0.259, 0.693]], "relaxed_in": "r²SCAN", "starting_structure": "a calculated one, made by putting other elements into a structure from the Materials Project or the Crystallography Open Database and relaxing it with the learned potential PET-OMat"}, "ground_state": {"method": "r²SCAN", "program": "dft", "energy_above_hull_meV_per_atom": 9, "magnetic_order": "none"}, "notes_on_the_results": {"notes": ["By Löwdin's projections, Sb's valence shell holds 0.93 s and 1.67 p electrons, of which the p orbital along the axis of Vzz holds 0.55 electrons, and the two across it 0.56 each on average. These counts move charge from anions to cations, so they compare only between sites with like neighbours, and to about 0.03 electron. In our tests an imbalance of under 0.2 electron followed the gradient poorly. In a few test crystals an s electron was worth about −19 mm/s of shift, and a p electron +1."]}, "run_times": {"this_property": ["r²SCAN single point with electric field gradients (12 atoms, 256 k-points): 9 s on 4 vCPUs (Intel Xeon).", "r²SCAN single point (12 atoms, 256 k-points): 18 s on 4 vCPUs (Intel Xeon).", "Together these used 1.8 vCPU-minutes."]}}